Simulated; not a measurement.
{"formula": "BaSrLaWO6", "space_group": "P222", "property": "orbital make-up of the electronic states", "method": {"name": "r²SCAN+U (U = 3 eV on W), with Löwdin's projections of the states", "program": "our DFT code", "known_error": "In our tests on eleven compounds of Cr to Ni, VASP's U, which acts on other orbitals than our DFT code's, gave the d states 1 to 9 points more of the valence edge, in one made the lowest empty state another band's, and moved the d states' centre up by up to 0.4 eV and the anion's p down by up to 0.6 in the five where those were compared, while another choice of orbitals often changes a share by 10 to 60% of itself."}, "notes": ["Our DFT code projects the states on free atoms' orbitals, made orthogonal by Löwdin's method, and our own script averages over energy, so counts and shares are approximate.", "A shell's centre is the mean energy of the middle 80% of its filled states, over all its element's atoms, and its marks are the means around their 10% and 90% points. Its count includes its share of the bonds, so a formally empty shell has one too.", "What a shell has below the lowest energy that is counted, as in the 2s bands of N, O and F, is left out, so its count can be short.", "Energies are from the valence-band top, and states are counted down to −12 eV, or −17 for Ba 5p. A shell may have gaps between its marks, so its centre is a mean and needn't be a level. Weight in a distant band can pull a mark far out, and the centre too.", "The U lowers the filled states of the shell that it acts on and raises the empty ones, so these figures depend on its size.", "The shares of the highest filled and the lowest empty state are means over any states that are degenerate with them. Those within 0.3 eV can differ, since a flatter band nearby can outweigh that state.", "The rest of the states lies in shells that aren't named, such as most elements' outer s, or in no orbital, as between the atoms. Most metals' empty p shells aren't projected on, so their neighbours' counts and shares take in part of that weight.", "The empty d shells of Ba and Sr are projected on for the shares, and not for the counts.", "The d shells of Ba, Sr and La are wide enough to take in part of the neighbours' states, so their weight in the filled states can be too high.", "The f shell of La is empty in the free atom, so its count is mixed in from other states, and its weight in the filled states depends much on the projection.", "These states are calculated without spin–orbit coupling, which would split Ba 5p and W 5d.", "The remaining notes are on the crystal's structure and ground state.", "The gap in r²SCAN+U may be too narrow, but a U on Mo or W can also open a gap in a crystal that is really a metal.", "The magnetic orders were compared without spin–orbit coupling, which is strong on W, and can change which is lowest.", "r²SCAN+U can choose the wrong magnetic order, or give one to a crystal that really has none.", "A U can give moments to a compound with one d electron that really has none, as it does the metal SrVO₃, and VO₂, whose ions really pair."], "caution": "The crystal's structure or ground state is in some doubt; see the notes after the results.", "structure": {"cell": {"a": 8.427, "b": 8.542, "c": 8.667}, "sites": [["Ba", "1a", 0, 0, 0], ["Ba", "1b", 0.5, 0, 0], ["Ba", "1c", 0, 0.5, 0], ["Ba", "1h", 0.5, 0.5, 0.5], ["Sr", "1d", 0, 0, 0.5], ["Sr", "1e", 0.5, 0.5, 0], ["Sr", "1f", 0.5, 0, 0.5], ["Sr", "1g", 0, 0.5, 0.5], ["La", "4u", 0.251, 0.2505, 0.2516], ["W", "4u", 0.2495, 0.2517, 0.7461], ["O", "4u", 0.0273, 0.302, 0.7625], ["O", "4u", 0.2246, 0.2859, 0.5171], ["O", "4u", 0.2008, 0.0211, 0.7206], ["O", "4u", 0.2669, 0.2253, 0.9775], ["O", "4u", 0.3041, 0.4782, 0.7773], ["O", "4u", 0.4708, 0.1965, 0.7187]], "relaxed_in": "r²SCAN+U (U = 3 eV on W)", "starting_structure": "a calculated one from the Materials Project"}, "values": {"filled_shells": {"Ba 5p": {"electrons_per_atom": 5.9, "centre_eV": -13.21, "lower_mark_eV": -13.5, "upper_mark_eV": -12.6}, "La 5d": {"electrons_per_atom": 1.3, "centre_eV": -4.51, "lower_mark_eV": -6.3, "upper_mark_eV": -2.7}, "La 4f": {"electrons_per_atom": 0.3, "centre_eV": -3.54, "lower_mark_eV": -5.5, "upper_mark_eV": -2.2}, "W 5d": {"electrons_per_atom": 3.2, "centre_eV": -5.22, "lower_mark_eV": -6.4, "upper_mark_eV": -0.6}, "O 2p": {"electrons_per_atom": 5.0, "centre_eV": -4.0, "lower_mark_eV": -5.9, "upper_mark_eV": -2.7}}, "shares_within_0.3_eV_of_the_valence_band_top_percent": {"W 5d": 51, "O 2p": 36, "La 5d": 5, "Sr 4d": 2, "Ba 5d": 2, "La 4f": 1, "the rest": 3}, "shares_within_0.3_eV_of_the_conduction_band_bottom_percent": {"W 5d": 59, "La 5d": 18, "O 2p": 10, "Ba 5d": 6, "Sr 4d": 3, "La 4f": 1, "the rest": 3}, "shares_of_the_highest_filled_state_percent": {"W 5d": 47, "O 2p": 42, "La 5d": 5, "La 4f": 1, "Sr 4d": 1, "Ba 5d": 1, "the rest": 3}, "shares_of_the_lowest_empty_state_percent": {"W 5d": 59, "La 5d": 22, "O 2p": 7, "Ba 5d": 6, "Sr 4d": 3, "the rest": 2}}, "ground_state": {"method": "r²SCAN+U", "program": "our DFT code", "energy_above_hull_meV_per_atom": 88, "magnetic_order": "antiferromagnetic", "kind_of_order_is_decided_in_this_method": false}, "notes_on_the_results": {"notes": ["The highest energy at which Ba 5p holds most of the states is −12.98 eV, and the next band begins 6.10 eV above that.", "The remaining notes are on the crystal's structure and ground state.", "Started from a learned potential's guess instead, DFT relaxes the crystal into another form, with space group P1 and 15.58 Å³ per atom, which is 9 meV per atom lower.", "Another structure of this formula, one from the Materials Project in space group P-1, lies 11 meV per atom below the crystal.", "The lowest calculated mixture of competing phases rests on the fitted energy of W, with which that metal's compounds are usually off by 0.1 eV for each of its atoms, and seldom by over 0.3. Alloys and other metal-rich compounds of W are left out in r²SCAN+U, and one of them might lower the mixture.", "The electrons with a U may settle in several states, and this is the lowest that a search found in this cell."]}, "run_times": {"this_property": ["Our DFT code, r²SCAN+U single point with density of states, 2 runs (40 atoms, 3×3×3 k-mesh, 7×7×7 k-mesh for the density of states, spin-polarised): 13 to 18 min each on 16 vCPUs (Intel Xeon).", "Of these, the runs added for the analysis of the shells (methods run: r²SCAN+U) used 4.8 vCPU-hours.", "Of these, the runs added for the analysis of the band edges (methods run: r²SCAN+U) used 3.5 vCPU-hours.", "A calculation may also rest on runs that weren't added for it."]}}